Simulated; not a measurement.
{"formula": "Gd4Au2O9", "space_group": "Pbcn", "property": "effective masses", "method": {"name": "r²SCAN without spin–orbit coupling or phonons, as the bare bands' conductivity masses, averaged over each edge's carriers at 300 K", "program": "The DFT code and BoltzTraP2 26.3.1", "known_error": "We have no test on magnets or on bands as narrow as its holes', whose masses depend strongly on the functional, and whose real carriers often hop as small polarons."}, "notes": ["A carrier's mass is the harmonic mean over directions.", "The distance to the next band is the least at one k-point, among the states within 0.1 eV of the edge.", "Spin–orbit coupling on its heavy atoms can change the masses markedly.", "The moments are held in their order, which a real crystal may have lost at 300 K. Another order, even of nearly the same energy, can halve or double a heavy mass.", "Coordinates of k are in the reciprocal axes of the conventional cell.", "The remaining notes are on the crystal's structure and ground state.", "The measured crystal that matches it was made under high pressure, and may be only metastable at normal pressure.", "The gap in r²SCAN is typically 20 to 30% too narrow, by our tests.", "r²SCAN can choose the wrong magnetic order, or give one to a crystal that really has none."], "values": {"electron_mass_mₑ": 1.5, "electron_masses_by_direction_mₑ": {"along c": 0.99, "along a": 1.6, "along b": 3.2}, "electron_density_of_states_mass_mₑ": 1.6, "effective_density_of_conduction_states_at_300_K_per_cm3": 5e+19, "conduction_bottom_at": "Γ", "distance_to_the_next_conduction_band_of_its_spin_eV": 0.1, "hole_mass_mₑ": 5.8, "hole_masses_by_direction_mₑ": {"along c": 3.3, "along a": 5.6, "along b": 28}, "hole_density_of_states_mass_mₑ": 7.1, "effective_density_of_valence_states_at_300_K_per_cm3": 4.8e+20, "valence_top_at": "near k = (0, 0.15, 0)", "distance_to_the_next_valence_band_of_its_spin_eV": 0.0}, "structure": {"cell": {"a": 11.771, "b": 5.966, "c": 11.775}, "sites": [["Gd", "8d", 0.011, 0.2411, 0.0904], ["Gd", "8d", 0.1589, 0.1974, 0.764], ["Au", "8d", 0.2283, 0.4192, 0.5107], ["O", "4c", 0, 0.0228, 0.25], ["O", "8d", 0.0758, 0.3873, 0.5886], ["O", "8d", 0.1143, 0.0631, 0.9458], ["O", "8d", 0.1629, 0.4385, 0.3507], ["O", "8d", 0.1972, 0.1268, 0.1594]], "relaxed_in": "r²SCAN", "starting_structure": "a measured one from the Crystallography Open Database"}, "ground_state": {"method": "r²SCAN", "program": "dft", "energy_above_hull_meV_per_atom": 1, "magnetic_order": "antiferromagnetic"}, "notes_on_the_results": {"notes": ["The valence band comes within 0.02 eV of its top at Γ too."]}, "run_times": {"this_property": ["r²SCAN single point with band energies, 12 runs (60 atoms, 60 k-points, spin-polarised): from 1.9 min (bands at 20 k-points) to 18 min (bands at 108 k-points) on 16 vCPUs, summing to 2.2 h.", "BoltzTraP2, band interpolation and Boltzmann transport (60 atoms, 56 bands, 452 irreducible k-points): 16 s on 4 vCPUs (Intel Xeon).", "Together these used 36 vCPU-hours."]}}